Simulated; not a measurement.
{"formula": "Sr2CaBiN", "space_group": "P4/mmm", "property": "large polarons", "method": {"name": "r²SCAN+rVV10, by Fröhlich's model and Feynman's solution of it, from the band masses, the Born charges and the vibrations at Γ, with the response to a field in r²SCAN", "program": "dft", "known_error": "In our tests on six simple semiconductors and halides, the electrons' coupling lay within 20% of the value that follows from measurements in five (listed by Devreese, arXiv:cond-mat/0004497) and was half of it in CuCl (whose measured phonon we took from memory), and holes, edges of d or f bands and compounds of Pb, Bi or Po weren't tested."}, "notes": ["Spin–orbit coupling is left out. Where an edge is made of the levels of Bi, other than s levels, it can change that carrier's mass severalfold, and the other values change with the mass.", "Masses are in electron masses, at the polar phonons' energy from each band edge, and α is the Fröhlich coupling. The model leaves out short-range forces, which can trap a carrier whatever its α.", "The remaining notes are on the crystal's structure and ground state.", "The ground state's two gaps alone don't show whether spin–orbit coupling has inverted the bands.", "Without spin–orbit coupling, the gap in r²SCAN+rVV10 of a compound of Pb, Bi or Po can be far wider than the real one, as it is in PbTe and Bi₂Te₃.", "With spin–orbit coupling a gap in r²SCAN+rVV10 is usually too narrow, unless the bands are inverted, so it needn't be nearer the real one than the gap without."], "caution": "Some of these results are doubtful; see the notes after them.", "structure": {"cell": {"a": 5.196, "c": 4.903}, "sites": [["Sr", "2e", 0, 0.5, 0.5], ["Ca", "1a", 0, 0, 0], ["Bi", "1c", 0.5, 0.5, 0], ["N", "1b", 0, 0, 0.5]], "relaxed_in": "r²SCAN+rVV10", "starting_structure": "a calculated one from the Alexandria database"}, "values": {"electron_frohlich_coupling": 0.521, "electron_polaron_binding_meV": 17, "electron_polaron_mass_m_e": 0.14, "hole_frohlich_coupling": 0.696, "hole_polaron_binding_meV": 22, "hole_polaron_mass_m_e": 0.31, "mean_longitudinal_polar_phonon_meV": 32}, "ground_state": {"method": "r²SCAN+rVV10", "program": "dft", "energy_above_hull_meV_per_atom": 16, "magnetic_order": "none"}, "notes_on_the_results": {"notes": ["ε∞ is 9.88 and ε₀ is 28.3, and 1/ε∞ − 1/ε₀, as a mean over directions, is 0.0659. The longitudinal polar modes that screen most lie between 11 and 46 meV. One mean stands for them only roughly.", "Electrons, at Γ: the conductivity mass is 0.13, and α uses ⟨√m⟩² = 0.13. Summed over the polar modes, α is 0.52, and with a mean phonon of 32 meV the length √(ħ/2mω) is 30.0 Å. The polaron is bound by 16.7 meV, and its mass is 0.14.", "Holes, at Γ: the conductivity mass is 0.27, and α uses ⟨√m⟩² = 0.24, over 2 bands. Summed over the polar modes, α is 0.70, and with a mean phonon of 32 meV the length √(ħ/2mω) is 22.5 Å. The polaron is bound by 22.3 meV, and its mass is 0.31. By direction and band, the masses run from about 0.070 to 0.45 or more, so one mass stands for them only roughly.", "With so narrow a calculated gap, ε∞ and a light band's mass can be far off, and the polarons' values with them.", "Spin–orbit coupling more than halves the gap in r²SCAN+rVV10, so these values, which leave it out, may be far off."]}, "run_times": {"this_property": ["r²SCAN+rVV10 finite-difference Γ-point phonons with their ground state (5 atoms, 288 k-points): 30 s on 16 vCPUs (AMD EPYC).", "r²SCAN DFPT permittivity and Born charges with their ground state (5 atoms, 288 k-points, 2,048-point k-mesh for the density and further k-points of its own for the field's response): 29 s on 16 vCPUs (AMD EPYC).", "r²SCAN+rVV10 single point with band energies (5 atoms, 180 k-points, bands at 49 k-points): 8 s on 4 vCPUs (AMD EPYC).", "Together these used 16 vCPU-minutes."]}}